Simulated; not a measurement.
{"series": "A radical breaks one of a surface atom's bonds (the etchant: H; the surface: amorphous SiO₂ with 4.1 F per nm²; the site: 2; the bond: to *O (a back bond); the atom's end groups: F₂; the atom's bonds to the solid: 2)", "what_changes": "the atom that the radical attacks", "about": "These values are gathered from the members' own records, and the series may have further members that aren't given here. A pair of members is compared in the methods that have both. The methods disagree on it if two put it in opposite orders, each by more than any stated margin, and it's otherwise too close to tell if one is within that margin. Signs are counted likewise. A percentage is null where the mean size is within the margin. Agreement between methods doesn't show that they're right.", "quantities": [{"quantity": "the adsorption energy, in eV", "methods_and_checks": [{"for": ["its neighbour"], "about": "Plane-wave PAW DFT on slabs in VASP 6.6.1, with no zero-point terms. A learned potential proposed the structures, r²SCAN+rVV10 converged them, and any other method is a single point on those. For five abstractions of H from silanes and germane by H or Br atoms in the gas, whose measured activation energies are 0.03 to 0.22 eV, r²SCAN+rVV10 and HSE06-D3(BJ) gave no barrier, and CCSD(T) on r²SCAN+rVV10's paths was 67% too low, so all missed our mark. The highest step of one atom's removal didn't predict the measured activation energies of eight whole etches of Si and SiO₂, and missed our mark. Three of those, all by halogens or their atoms, had a stage for which no path to a stable product was found, and the other five were off by 0.8 eV on average (about 80%). These checks, and any counts of repeated searches, are from calculations in our DFT code, another code. The quickest 26 of 28 steps that were searched afresh in both codes had the same sort of outcome, though in one a search found only a part of the path. Their r²SCAN+rVV10 barriers and other energies differed by a mean 0.018 eV (under 2%), and by at most 0.05 eV but for two reaction energies (0.13 and 0.28 eV), whose searches probably found different products. The other 2 weren't compared. RPBE has no dispersion term, so can put a state that dispersion binds, as it does a large adsorbed molecule, far too high. The methods' agreement is therefore also counted without it."}, {"for": ["the reacting one"], "about": "Plane-wave PAW DFT on slabs in VASP 6.6.1, with no zero-point terms. A learned potential proposed the structures, r²SCAN+rVV10 converged them, and any other method is a single point on those. For five abstractions of H from silanes and germane by H or Br atoms in the gas, whose measured activation energies are 0.03 to 0.22 eV, r²SCAN+rVV10 and HSE06-D3(BJ) gave no barrier, and CCSD(T) on r²SCAN+rVV10's paths was 67% too low, so all missed our mark. The highest step of one atom's removal didn't predict the measured activation energies of eight whole etches of Si and SiO₂, and missed our mark. Three of those, all by halogens or their atoms, had a stage for which no path to a stable product was found, and the other five were off by 0.8 eV on average (about 80%). These checks, and any counts of repeated searches, are from calculations in our DFT code, another code. The quickest 26 of 28 steps that were searched afresh in both codes had the same sort of outcome, though in one a search found only a part of the path. Their r²SCAN+rVV10 barriers and other energies differed by a mean 0.018 eV (under 2%), and by at most 0.05 eV but for two reaction energies (0.13 and 0.28 eV), whose searches probably found different products. The other 2 weren't compared. RPBE has no dispersion term, so can put a state that dispersion binds, as it does a large adsorbed molecule, far too high. The methods' agreement is therefore also counted without it. A value “on a cluster” is a hybrid's on the slab, corrected to the named method on a cluster that is cut from it, and so isn't independent of that hybrid's."}], "members": [{"member": "its neighbour", "note": "Its own record lists a doubt.", "r²SCAN+rVV10": -0.11, "HSE06-D3(BJ)": -0.05, "rev-vdW-DF2": -0.11, "RPBE": 0.11}, {"member": "the reacting one", "note": "Its own record lists a doubt.", "r²SCAN+rVV10": -0.11, "CCSD(T) on a cluster": -0.04, "HSE06-D3(BJ)": -0.05, "rev-vdW-DF2": -0.11, "RPBE": 0.11, "ωB97M-V on a cluster": -0.03}], "agreement": {"margin": 0.03, "all methods but RPBE and CCSD(T) on a cluster and ωB97M-V on a cluster": {"on_each_member's_sign": {"agree": 2, "disagree": 0}, "on_each_pair's_order": {"agree": 0, "disagree": 0, "too_close_to_tell": 1}}, "all methods": {"on_each_member's_sign": {"agree": 0, "disagree": 2}, "on_each_pair's_order": {"agree": 0, "disagree": 0, "too_close_to_tell": 1}}, "HSE06-D3(BJ) against r²SCAN+rVV10": {"on_each_member's_sign": {"agree": 2, "disagree": 0}, "on_each_pair's_order": {"agree": 0, "disagree": 0, "too_close_to_tell": 1}, "mean_difference": 0.06, "mean_absolute_difference_as_percent_of_the_mean_size": 54.5, "mean_absolute_difference_in_changes_between_members_as_percent_of_their_mean_size": null}, "rev-vdW-DF2 against r²SCAN+rVV10": {"on_each_member's_sign": {"agree": 2, "disagree": 0}, "on_each_pair's_order": {"agree": 0, "disagree": 0, "too_close_to_tell": 1}, "mean_difference": 0.0, "mean_absolute_difference_as_percent_of_the_mean_size": 0.0, "mean_absolute_difference_in_changes_between_members_as_percent_of_their_mean_size": null}, "RPBE against r²SCAN+rVV10": {"on_each_member's_sign": {"agree": 0, "disagree": 2}, "on_each_pair's_order": {"agree": 0, "disagree": 0, "too_close_to_tell": 1}, "mean_difference": 0.22, "mean_absolute_difference_as_percent_of_the_mean_size": 200.0, "mean_absolute_difference_in_changes_between_members_as_percent_of_their_mean_size": null}}}]}